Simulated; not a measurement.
{"formula": "NiGaSb", "space_group": "F-43m", "property": "band gap", "method": {"name": "HSE06, without phonons or spin–orbit coupling, but for the values that name the coupling", "program": "dft", "known_error": "In our tests HSE06 closed several narrow gaps, of up to 0.3 eV, and an optical one of 0.75 eV. A zero can also be false where the real crystal has a lower symmetry."}, "values": {"band_gap_eV": 0.0, "band_gap_with_spin_orbit_eV": 0.0}, "structure": {"cell": {"a": 5.96}, "sites": [["Ni", "4a", 0, 0, 0], ["Ga", "4c", 0.25, 0.25, 0.25], ["Sb", "4d", 0.75, 0.75, 0.75]], "relaxed_in": "r²SCAN", "starting_structure": "a calculated one from the Open Quantum Materials Database"}, "ground_state": {"method": "r²SCAN", "program": "dft", "energy_above_hull_meV_per_atom": 80, "band_gap_eV": 0.0, "band_gap_with_spin_orbit_eV": 0.0, "magnetic_order": "none"}, "notes_on_the_results": {"notes": ["When HSE06 is made self-consistent with spin–orbit coupling, there is still no gap."]}, "run_times": {"this_property": ["HSE06 single point with band energies (3 atoms, 7×7×7 k-mesh, bands at 6 k-points): 9 s on 16 vCPUs (AMD EPYC).", "r²SCAN+SOC single point with band energies (3 atoms, 8×8×8 k-mesh, with a search for the band edges over many further k-points): 11 s on 4 vCPUs (AMD EPYC).", "HSE06+SOC single point with band energies (3 atoms, 7×7×7 k-mesh, bands at 1 k-point): 41 s on 16 vCPUs (AMD EPYC).", "Together these used 14 vCPU-minutes."]}}